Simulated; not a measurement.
{"formula": "TiCr2", "space_group": "P6_3/mmc", "property": "relaxed structure and ground state", "method": {"name": "BLYP", "program": "dft", "in_general": "The crystal is relaxed with density functional theory in a plane-wave PAW code, using BLYP, a GGA functional, with spin. DFT starts from a learned potential's guess (PET-MAD or PET-OMat) where that lies near the starting structure, and from the starting structure too where the guess goes far. A few collinear magnetic orders are tried wherever a moment survives, and the relaxation keeps the starting symmetry unless such an order lowers it. All this is at 0 K, for perfectly ordered crystals, without zero-point energy, spin–orbit coupling, a Hubbard U or long-range dispersion forces."}, "structure": {"cell": {"a": 4.933, "c": 7.883}, "sites": [["Ti", "4f", "1/3", "2/3", 0.0603], ["Cr", "2a", 0, 0, 0], ["Cr", "6h", 0.8298, 0.6596, 0.25]], "relaxed_in": "BLYP", "starting_structure": "a measured one from the Crystallography Open Database", "before_relaxation": {"space_group": "P6_3/mmc", "cell": {"a": 4.932, "c": 8.005}, "sites": [["Ti", "4f", "1/3", "2/3", 0.0625], ["Cr", "2a", 0, 0, 0], ["Cr", "6h", 0.833, 0.666, 0.25]]}}, "values": {"volume_Å3_per_atom": 13.85, "density_g_per_cm3": 6.07, "formation_energy_eV_per_atom": -0.098, "band_gap_eV": 0.0, "magnetic_order": "none"}, "measured": ["Measured at an unlisted temperature: a = 4.932 Å and c = 8.005 Å (Dopovidi Akademii Nauk Ukrains'koi RSR, Seriya A: Fiziko-Tekhnichni ta Matematichni Nauki, page 837, 1970; COD 1525361). The relaxed volume is 1.5% smaller. In the measured cell, the relaxed fractional coordinates put every atom within 0.03 Å of its measured place."], "notes_on_the_results": {"notes": ["Relaxed TiCr₂: space group P6_3/mmc, 12 atoms in the primitive cell, 13.85 Å³ per atom, 6.07 g/cm³", "Neighbours: Ti has 12 Cr (3 at 2.82, 6 at 2.88 and 3 at 2.89 Å) and 4 Ti (1 at 2.99 and 3 at 3.00 Å). Cr1 has 6 Cr at 2.45 Å and 6 Ti at 2.89 Å [icosahedron]. Cr2 has 6 Cr (2 at 2.41, 2 at 2.45 and 2 at 2.52 Å) and 6 Ti (2 at 2.82 and 4 at 2.88 Å) [icosahedron].", "Formation energy: −0.098 eV per atom, from hcp Ti (space group P6_3/mmc) and antiferromagnetic bcc Cr (space group Im-3m).", "Magnetism: no moments. No lower state came from starting with parallel or opposed spins.", "Band gap (BLYP): none, so it is a metal. The density of states at the Fermi level, averaged over about 0.1 eV, is 0.63 per eV per atom."]}, "run_times": {"this_calculation": ["BLYP single point, 14 runs (12 atoms): from 7 s (75 k-points, spin-polarised) to 38 s (245 k-points, spin-polarised, light settings) on 4 vCPUs (AMD EPYC), summing to 3.3 min.", "BLYP single point, 6 runs (spin-polarised, light settings): from 16 s to 27 s (both of those: 24 atoms, 120 k-points) on 16 vCPUs, summing to 2.0 min.", "BLYP relaxation (12 atoms, 320 k-points, 6 steps): 17 s on 4 vCPUs (AMD EPYC).", "BLYP relaxation (12 atoms, 700 k-points, 4 steps): 6 s on 16 vCPUs (AMD EPYC).", "BLYP single point with band energies (12 atoms, 320 k-points, bands at 129 k-points): 21 s on 4 vCPUs (AMD EPYC).", "Together these used 50 vCPU-minutes."]}}